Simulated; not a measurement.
{"formula": "Rb3Ba2NpO6", "space_group": "C2/m", "property": "relaxed structure and formation energy", "method": {"name": "r²SCAN+U (U = 1 eV on Np)", "program": "dft", "known_error": "On 18 oxides and halides of Np and Pu in our tests, each left out of the fit of its elements' energies, it missed measured formation enthalpies by 0.04 eV per atom on average, but, partly against estimated enthalpies, it put some halides 0.05 to 0.27 too low."}, "notes": ["A learned potential took the relaxation's first steps, and DFT finished it. No distortion of lower symmetry was looked for, except any that an order of spins or orbitals brings, so the crystal may be unstable against one.", "The values with spin–orbit coupling rest on a further run, with no atom moved and the spins started along c. All the others leave it out.", "The hull is built from a list of measured and predicted phases of these elements, in the same method. Most of those were relaxed by a learned potential and then loosely by DFT, which in a few left the potential's cell as it was.", "The energies of the metals with a U, and of O₂, F₂ and Cl₂, each have a shift that is fitted to measured formation enthalpies.", "A label such as Rb1 counts that element's sites, in the structure's order.", "The formation energy is relative to bcc Rb, bcc Ba, Np's fitted energy and O₂'s fitted energy.", "Our list of phases has no other structure of this formula, so none was compared.", "The moments on neptunium are the spins alone, without the orbital moment, which opposes the spin and is usually as large or larger. The real moments on neptunium, and their order, may be quite different, or they may vanish.", "Neptunium has no stable isotope, so this crystal is radioactive.", "The formation energy isn't corrected for spin–orbit coupling.", "In our tests on NpO₂ and PuO₂, the gap in r²SCAN+U was 0.9 to 1.4 eV too narrow (against the measured gaps in McCleskey et al., J. Appl. Phys. 113, 013515, 2013).", "With spin–orbit coupling a gap in r²SCAN+U is usually too narrow, so it needn't be nearer the real one than the gap without.", "r²SCAN+U can choose the wrong magnetic order, or give one to a crystal that really has none."], "caution": "Some of these results are doubtful; see the notes after them.", "values": {"formation_energy_eV_per_atom": -2.582, "energy_above_hull_meV_per_atom": 0, "band_gap_eV": 1.68, "gap_is_direct": false, "least_direct_gap_eV": 1.76, "density_g_per_cm3": 5.87, "volume_Å3_per_atom": 20.37, "magnetic_order": "ferromagnetic", "kind_of_order_is_decided_in_this_method": false, "net_moment_μB_per_formula_unit": 2.0, "band_gap_with_spin_orbit_eV": 1.54, "dimensions_of_bonding": 3, "is_polar": false, "nearest_neighbours_Å": {"Np–O": 2.17, "Ba–O": 2.69, "Rb–O": 2.85}, "neighbours": {"Rb1": "6 O (4 at 2.87 and 2 at 3.27 Å)", "Rb2": "6 O (2 at 2.85, 2 at 2.88 and 2 at 3.32 Å)", "Ba": "6 O (2 at 2.69, 2 at 2.70 and 2 at 2.72 Å)", "Np": "6 O (4 at 2.17 and 2 at 2.20 Å) [NpO₆ octahedron]", "O1": "1 Np at 2.20 Å, 2 Ba at 2.69 Å and 3 Rb (2 at 2.85 and 1 at 3.27 Å)", "O2": "1 Np at 2.17 Å, 2 Ba at 2.70 and 2.72 Å and 3 Rb (1 at 2.87, 1 at 2.88 and 1 at 3.32 Å)"}, "shortest_distances_of_other_pairs_Å": {"Rb–Rb": 3.73, "Ba–Ba": 3.8, "Ba–Np": 3.81, "Rb–Np": 3.89, "Rb–Ba": 3.9}, "lowest_mixture_of_other_formulas": [{"formula": "Rb6NpO6", "space_group": "R-3", "share_of_atoms": 0.542, "formation_energy_eV_per_atom": -2.05, "structure_is_by_analogy": true}, {"formula": "BaO", "space_group": "Fm-3m", "share_of_atoms": 0.25, "formation_energy_eV_per_atom": -2.833, "structure_is_from": "the Materials Project"}, {"formula": "BaNpO3", "space_group": "Pnma", "share_of_atoms": 0.208, "formation_energy_eV_per_atom": -3.444, "structure_is_by_analogy": true}], "energy_above_that_mixture_meV_per_atom": -45}, "structure": {"cell": {"a": 6.624, "b": 11.422, "c": 6.821, "beta": 108.7}, "sites": [["Rb", "2a", 0, 0, 0], ["Rb", "4g", 0, 0.3368, 0], ["Ba", "4h", 0, 0.1662, 0.5], ["Np", "2d", 0, 0.5, 0.5], ["O", "4i", 0.2836, 0, 0.6869], ["O", "8j", 0.2006, 0.3635, 0.6859]], "relaxed_in": "r²SCAN+U (U = 1 eV on Np)", "before_relaxation": {"source": "a calculated one from the Alexandria database", "space_group": "C2/m", "cell": {"a": 6.666, "b": 11.559, "c": 6.928, "beta": 108.74}, "sites": [["Rb", "2a", 0, 0, 0], ["Rb", "4g", 0, 0.3393, 0], ["Ba", "4h", 0, 0.1669, 0.5], ["Np", "2d", 0, 0.5, 0.5], ["O", "4i", 0.2873, 0, 0.6852], ["O", "8j", 0.1983, 0.3637, 0.6856]]}}, "notes_on_the_results": {"notes": ["The lowest orders that were compared lie within 1 meV per magnetic atom of each other, so in this method the crystal would order only below about 10 K, if at all, unless other pairs of spins couple more strongly.", "Through its 6 O, Ba shares edges with 3 Ba and 3 Np. Through its 6 O, Np shares edges with 6 Ba. That count leaves out Rb.", "The relaxed crystal is itself among the listed phases, one from Alexandria.", "The magnetic order is undecided, since the lowest states are too close to rank with confidence.", "The gap depends on the order: in r²SCAN+U and on the same k-points, another state, with opposed spins and no net moment, has a gap that is 0.12 eV wider.", "Occupations of the f shells' natural orbitals, out of 1 for each spin, with U = 1 eV on Np: Np, majority 1.00, 0.99, 0.29 × 2, 0.18, 0.11, 0.09 and minority 0.18, 0.17, 0.16, 0.09, 0.08, 0.05, 0.00. These 5f orbitals are found without spin–orbit coupling, which would mix them, so the real states are combinations of them.", "The electrons with a U may settle in several states, and this is the lowest that a search found in this cell.", "The band gap is indirect, from a point near k = (0.56, 0, −0.47) to the zone-boundary point k = (0, 0, 0.5). Both edges of the gap belong to the majority spin. The least direct gap within one spin lies at a point near k = (0.22, 0.67, −0.27). Here k is in the reciprocal axes of the conventional cell."]}, "run_times": {"relaxation_and_ground_state": ["The learned potential PET-OMat, first guess at the structure, which DFT may not use (12 atoms): 7 s on 4 vCPUs (AMD EPYC).", "r²SCAN+U single point, 11 runs: from 12 s (12 atoms, 36 k-points, light settings) to 80 s (24 atoms, 20 k-points, spin-polarised, light settings) on 4 vCPUs (Intel Xeon), summing to 6.8 min.", "r²SCAN+U single point, 6 runs (spin-polarised): from 24 s (24 atoms, 18 k-points, light settings) to 91 s (24 atoms, 96 k-points) on 16 vCPUs (Intel Xeon), summing to 4.9 min.", "r²SCAN+U search for the lowest filling of the orbitals, 2 runs (12 atoms, 18 k-points, spin-polarised, light settings): 37 to 57 s each on 4 vCPUs (Intel Xeon).", "r²SCAN+U relaxation (12 atoms, 36 k-points, spin-polarised, 9 steps): 2.4 min on 16 vCPUs (Intel Xeon).", "r²SCAN+U single point with band energies, 3 runs (12 atoms, 192 k-points, spin-polarised): from 31 s (bands at 99 k-points) to 47 s (bands at 50 k-points) on 16 vCPUs (Intel Xeon), summing to 2.0 min.", "r²SCAN+U single point with band energies (12 atoms, 3×3×3 k-mesh, bands at 16 k-points, spin-polarised): 33 s on 4 vCPUs (Intel Xeon).", "r²SCAN+U+SOC single point with band energies, 2 runs (12 atoms, 3×3×3 k-mesh): 54 s (bands at 16 k-points) and 6.2 min (with a search for the band edges over many further k-points) on 16 vCPUs (Intel Xeon).", "Together these used 5.0 vCPU-hours."]}}